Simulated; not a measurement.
{"formula": "TaPd9Al2", "space_group": "P4/mmm", "property": "relaxed structure and formation energy", "method": {"name": "r²SCAN", "program": "dft", "known_error": "On alloys and other crystals with few anions or none in our tests, it missed measured formation enthalpies by 0.05 eV per atom and volumes by 1.5% on average. Its competing phases and elements may have used any of our builds. Put on one zero, their energies agreed within 0.13 meV per atom in nine of ten, but about one magnetic run in fifty ended in another state."}, "notes": ["A learned potential took the relaxation's first steps, and DFT finished it. No distortion of lower symmetry was looked for, except any that an order of spins or orbitals brings, so the crystal may be unstable against one.", "The values with spin–orbit coupling rest on a further run, with no atom moved. All the others leave it out.", "The hull is built from a list of measured and predicted phases of these elements, in the same method. Most of those were relaxed by a learned potential and then loosely by DFT, which in a few left the potential's cell as it was.", "In our tests the cohesive energies of 22 transition metals missed by 0.4 eV per atom on average, and a compound carries its elements' errors in proportion.", "The states at the Fermi level are averaged over about 0.1 eV.", "A label such as Pd1 counts that element's sites, in the structure's order.", "The formation energy is relative to bcc Ta, fcc Pd (ferromagnetic in r²SCAN, unlike the real metal; the moments lower that metal by about 10 meV per Pd atom) and fcc Al.", "Our list of phases has no other structure of this formula, so none was compared."], "values": {"formation_energy_eV_per_atom": -0.607, "energy_above_hull_meV_per_atom": 8, "cohesive_energy_eV_per_atom": 4.94, "band_gap_eV": 0.0, "states_at_fermi_level_per_eV_per_atom": 0.35, "unenhanced_sommerfeld_coefficient_mJ_per_K2_per_mol_of_atoms": 0.83, "density_g_per_cm3": 11.18, "volume_Å3_per_atom": 14.76, "magnetic_order": "none", "formation_energy_with_spin_orbit_eV_per_atom": -0.605, "band_gap_with_spin_orbit_eV": 0.0, "states_at_fermi_level_with_spin_orbit_per_eV_per_atom": 0.36, "dimensions_of_bonding": 3, "is_polar": false, "nearest_neighbours_Å": {"Pd–Al": 2.68, "Pd–Pd": 2.74, "Ta–Pd": 2.74}, "neighbours": {"Ta": "12 Pd (8 at 2.74 and 4 at 2.76 Å) [cuboctahedron]", "Pd1": "8 Pd at 2.74 Å and 4 Ta at 2.76 Å [cuboctahedron]", "Pd2": "4 Al at 2.68 Å and 8 Pd (4 at 2.75 and 4 at 2.76 Å) [cuboctahedron]", "Pd3": "8 Pd (4 at 2.75 and 4 at 2.76 Å) and 4 Al at 2.76 Å [cuboctahedron]", "Pd4": "2 Ta at 2.74 Å, 8 Pd (2 at 2.74 and 6 at 2.76 Å) and 2 Al at 2.83 Å [cuboctahedron]", "Al": "12 Pd (4 at 2.68, 4 at 2.76 and 4 at 2.83 Å) [cuboctahedron]"}, "shortest_distances_of_other_pairs_Å": {"Al–Al": 3.69, "Ta–Ta": 3.9, "Ta–Al": 3.98}, "lowest_mixture_of_other_formulas": [{"formula": "TaPd6Al", "space_group": "P4/mmm", "share_of_atoms": 0.5, "formation_energy_eV_per_atom": -0.589, "structure_is_from": "Alexandria"}, {"formula": "Pd2Al", "space_group": "Pnma", "share_of_atoms": 0.312, "formation_energy_eV_per_atom": -0.828, "structure_is_from": "the Materials Project"}, {"formula": "TaPd8", "space_group": "I4/mmm", "share_of_atoms": 0.188, "formation_energy_eV_per_atom": -0.328, "structure_is_from": "OQMD"}], "energy_above_that_mixture_meV_per_atom": 8}, "structure": {"cell": {"a": 3.898, "c": 11.655}, "sites": [["Ta", "1a", 0, 0, 0], ["Pd", "1c", 0.5, 0.5, 0], ["Pd", "2e", 0, 0.5, 0.5], ["Pd", "2h", 0.5, 0.5, 0.333], ["Pd", "4i", 0, 0.5, 0.1658], ["Al", "2g", 0, 0, 0.3417]], "relaxed_in": "r²SCAN", "before_relaxation": {"source": "a calculated one from the Alexandria database", "space_group": "P4/mmm", "cell": {"a": 3.935, "c": 11.739}, "sites": [["Ta", "1a", 0, 0, 0], ["Pd", "1c", 0.5, 0.5, 0], ["Pd", "2e", 0, 0.5, 0.5], ["Pd", "2h", 0.5, 0.5, 0.3333], ["Pd", "4i", 0, 0.5, 0.166], ["Al", "2g", 0, 0, 0.3412]]}}, "notes_on_the_results": {"notes": ["The relaxed crystal is itself among the listed phases, one built by analogy with a form of TaNi₉Al₂.", "No lower state came from starting with parallel spins."]}, "run_times": {"relaxation_and_ground_state": ["The learned potential PET-MAD, first guess at the structure, which DFT may not use (12 atoms): 18 s on 4 vCPUs (AMD EPYC).", "r²SCAN single point, 5 runs (12 atoms): from 12 s (243 k-points, light settings) to 20 s (486 k-points) on 4 vCPUs (AMD EPYC), summing to 84 s.", "r²SCAN relaxation (12 atoms, 200 k-points, 5 steps): 11 s on 16 vCPUs (AMD EPYC).", "r²SCAN single point with band energies (12 atoms, 256 k-points, bands at 126 k-points): 11 s on 16 vCPUs (AMD EPYC).", "r²SCAN single point with density of states (12 atoms, 128 k-points, 1,024-point k-mesh for the density of states): 26 s on 4 vCPUs (AMD EPYC).", "r²SCAN+SOC single point with density of states (12 atoms, 128 k-points, 1,024-point k-mesh for the density of states): 27 s on 16 vCPUs (AMD EPYC).", "Together these used 22 vCPU-minutes."]}}